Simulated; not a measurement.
{"formula": "Hf4Rh5Ir", "space_group": "C2/m", "property": "plasma frequency and Fermi velocity", "method": {"name": "r²SCAN", "program": "The DFT code and BoltzTraP2 26.3.1", "known_error": "In our tests on 28 metals, its plasma frequencies missed the measured ones by 13% in the median and were mostly too high, most of all in the magnets Fe and FeSn, at 1.7 and 2.6 times the measured."}, "notes": ["BoltzTraP2 interpolated the bands from 1009 irreducible k-points. The sums over the Fermi surface are at 300 K, without spin–orbit coupling. The plasma frequency is Drude's, unscreened. All electrons are taken to have one mean free path λ, which isn't calculated. Correlations that make electrons heavier are left out."], "structure": {"cell": {"a": 14.717, "b": 4.264, "c": 5.587, "beta": 110.84}, "sites": [["Hf", "4i", 0.1968, 0, 0.6247], ["Hf", "4i", 0.4183, 0, 0.1601], ["Rh", "2a", 0, 0, 0], ["Rh", "4i", 0.2052, 0, 0.1197], ["Rh", "4i", 0.3859, 0, 0.6505], ["Ir", "2c", 0, 0, 0.5]], "relaxed_in": "r²SCAN", "starting_structure": "a calculated one from the Alexandria database"}, "values": {"plasma_frequency_eV": 3.13, "rms_fermi_velocity_1e5_m_per_s": 4.13, "resistivity_times_mean_free_path_1e-16_ohm_m2": 22.5, "lowest_plasma_frequency_eV": 2.79, "highest_plasma_frequency_eV": 3.53, "resistivity_times_mean_free_path_along_best_axis_1e-16_ohm_m2": 19.0, "resistivity_times_mean_free_path_along_worst_axis_1e-16_ohm_m2": 27.0}, "ground_state": {"method": "r²SCAN", "program": "dft", "energy_above_hull_meV_per_atom": 12, "magnetic_order": "none"}, "notes_on_the_results": {"notes": ["The plasma frequency is 3.53 eV at 4° from c, 3.02 at 4° from the normal to the bc plane and 2.79 along b, with a root mean square of 3.13. On their own k-mesh, these sums have 0.36 states per eV and atom at the Fermi level.", "The resistivity times λ is 19.0 × 10⁻¹⁶ Ω m² at 7° from c, 22.9 at 7° from the normal to the bc plane and 27.0 along b, with a harmonic mean of 22.5."]}, "run_times": {"this_property": ["r²SCAN single point with band energies, 5 runs (10 atoms, 315 k-points): from 13 s (bands at 137 k-points) to 45 s (bands at 1,009 k-points) on 16 vCPUs (AMD EPYC), summing to 2.1 min.", "BoltzTraP2, band interpolation and Boltzmann transport, 3 runs (10 atoms, 5 bands): from 4 s (137 irreducible k-points) to 7 s (1,009 irreducible k-points) on 4 vCPUs (AMD EPYC), summing to 15 s.", "Together these used 35 vCPU-minutes."]}}